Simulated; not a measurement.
{"formula": "CsAuNpTe3", "space_group": "Cmcm", "property": "Mössbauer parameters", "of": {"nucleus": "237Np"}, "method": {"name": "r²SCAN+rVV10", "program": "dft", "known_error": "In our tests its isomer shifts missed 6 measured ones by 6 mm/s on average, of a range of 92."}, "notes": ["The parameters are for atoms at rest. They are calculated with harder PAW data than usual. Velocities are for the γ ray of 59.54 keV. The coupling is eQVzz, for the ground level's tabulated quadrupole moment Q of +3886 mb (Stone, IAEA, INDC(NDS)-0833, 2021).", "The isomer shift is against NpAl₂, from the density at the nucleus by a straight line that is fitted to the measured shifts of 6 sites. So few sites, of which only one is in a metal, make the known error itself unsure. The one of Np(VI) was missed by 16 mm/s when it was left out of the fit. We haven't compared this nucleus's calculated couplings with measured ones.", "Spin–orbit coupling is left out, which can move the gradients at and beside Au, Np and Te. In our tests it moved some heavy elements' by next to nothing, and Bi's in Bi₂Se₃ by over half.", "The gradients are those of the magnetic state, whose order, uneven filling of the orbitals or slight distortion can give a site a gradient or an asymmetry that the structure's symmetry forbids.", "The remaining notes are on the crystal's structure and ground state.", "A partly filled 5f shell has several states in r²SCAN, and a calculation can end in one that is up to 0.1 eV per atom above the lowest, with another gap and another ranking of the magnetic orders.", "The ground state's moments on neptunium are the spins alone, without the orbital moments that spin–orbit coupling brings. The real moments on neptunium, and their order, may be quite different, or they may vanish.", "With moments on an open 5f shell, the gap in r²SCAN+rVV10 was typically one to two thirds of HSE06's in our tests, both without spin–orbit coupling, which may narrow them.", "r²SCAN+rVV10 can choose the wrong magnetic order, or give one to a crystal that really has none."], "caution": "The crystal's structure or ground state is in some doubt; see the notes after the results.", "structure": {"cell": {"a": 4.411, "b": 16.692, "c": 11.406}, "sites": [["Cs", "4c", 0, 0.2502, 0.25], ["Au", "4c", 0, 0.5385, 0.25], ["Np", "4a", 0, 0, 0], ["Te", "4c", 0, 0.9362, 0.25], ["Te", "8f", 0, 0.3747, 0.5464]], "relaxed_in": "r²SCAN+rVV10", "starting_structure": "a calculated one from the Open Quantum Materials Database"}, "values": {"sites": {"Np": {"isomer_shift_mm_per_s": 9, "quadrupole_coupling_mm_per_s": null}}}, "ground_state": {"method": "r²SCAN+rVV10", "program": "dft", "energy_above_hull_meV_per_atom": 0, "magnetic_order": "antiferromagnetic", "kind_of_order_is_decided_in_this_method": false}, "notes_on_the_results": {"notes": ["At Np the calculation gives a quadrupole coupling eQVzz of +13.78 mm/s, from Vzz = +7.04 at 34° to its shortest bond (to Te) and η = 0.79, with Vzz in 10²¹ V/m².", "No quadrupole coupling is given as a value, since the f shell may be partly filled, and this calculation can't be relied on for which of its orbitals are filled.", "No hyperfine field is given, since at Np it usually comes mostly from the 5f electrons' orbital moment, which needs spin–orbit coupling.", "The remaining notes are on the crystal's structure and ground state.", "The magnetic order is undecided, since the states that were compared may fill their orbitals differently.", "In rougher runs, whose k-points may differ, another magnetic order lies only 1.3 meV per Np above the one that is given, and has a gap in r²SCAN+rVV10 that is about 0.3 eV narrower.", "An earlier run with moments ended about 21 meV per atom below the ground state that is given, in a state of the electrons that the final runs didn't find again. So the crystal's energy is probably too high by about that, and the differences between its magnetic orders are in doubt.", "The ground state's band edges weren't searched for again with spin–orbit coupling, so its gap with that may be too wide."]}, "run_times": {"this_property": ["r²SCAN+rVV10 single point with electric field gradients (24 atoms, 60 k-points, spin-polarised, 800 eV cutoff): 13 min on 16 vCPUs (Intel Xeon)."]}}